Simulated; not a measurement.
{"formula": "CdZnSeS", "space_group": "P3m1", "property": "surface energy and band edges", "of": {"face": "(2 0 -2 1)", "terminations": ["Se, with Cd at 0.67 Å beneath it as cut", "S, with Zn at 1.11 Å beneath it as cut"]}, "method": {"name": "r²SCAN on a slab", "program": "dft"}, "notes": ["The cut isn't flat, but goes round some atoms.", "The cut breaks 3.5 Cd–S (2.53 Å), 3.5 Zn–Se (2.48 Å) and 1.8 Zn–S (2.33 Å) bonds per nm², for the two new faces together.", "The slab's two sides differ, so its energy and stress are their means, and any pair of numbers is in the order of the terminations.", "The slab is bare and stoichiometric. A learned potential (PET-OMat) chose its cut.", "The remaining notes are on the crystal's structure and ground state.", "The gap in r²SCAN is typically 20 to 30% too narrow, by our tests."], "caution": "Some of these results are doubtful; see the notes after them.", "values": {"mean_surface_energy_J_per_m2": null, "ionisation_energy_eV": null, "electron_affinity_eV": null}, "structure": {"cell": {"a": 4.074, "c": 6.691}, "sites": [["Cd", "1a", 0, 0, 0], ["Zn", "1b", "1/3", "2/3", 0.4852], ["Se", "1a", 0, 0, 0.6043], ["S", "1b", "1/3", "2/3", 0.1374]], "relaxed_in": "r²SCAN", "starting_structure": "a calculated one from the Open Quantum Materials Database", "slab": {"atoms": 40, "thickness_A": 17.1, "surface_cell": {"a": 4.07, "b": 13.99, "gamma": 81.6}}}, "ground_state": {"method": "r²SCAN", "program": "dft", "energy_above_hull_meV_per_atom": 41, "magnetic_order": "none"}, "notes_on_the_results": {"notes": ["As cut, the slab has an electric field inside, from a polar cut or from charge that passes between its sides, and it wasn't relaxed. Another termination of this face needn't have one. Such a field tilts a slab's levels, and makes its energy depend on its thickness. So its figures are unreliable, and none is given as a value."], "on_the_method": {"known_error": "None applies, since it gives no value."}}, "run_times": {"this_property": ["The learned potential PET-OMat, first guess at the structure, which DFT may not use (4 atoms): 7 s on 4 vCPUs (AMD EPYC).", "The learned potential PET-OMat, screening and relaxations of candidate slabs, 4 runs (at most 128 atoms): from 27 s (1 face) to 3.1 min (12 faces) on 16 vCPUs (AMD EPYC), summing to 6.2 min.", "r²SCAN relaxation in a fixed cell, 8 runs (cell with vacuum): from 11 s (16 atoms, 12 k-points, 4 steps) to 2.5 min (72 atoms, 4 k-points, 8 steps) on 16 vCPUs, summing to 6.5 min.", "r²SCAN single point, 11 runs: from 6 s (4 atoms, 108 k-points) to 67 s (4 atoms, 2,128 k-points) on 4 vCPUs (AMD EPYC), summing to 4.8 min.", "r²SCAN single point, 16 runs: from 18 s (48 atoms, 4 k-points, cell with vacuum) to 9.1 min (72 atoms, 42 k-points, cell with vacuum) on 16 vCPUs (AMD EPYC), summing to 28 min.", "r²SCAN single point with band energies, 4 runs (cell with vacuum): from 29 s (24 atoms, 15 k-points, bands at 26 k-points) to 3.1 min (72 atoms, 9 k-points, bands at 17 k-points) on 16 vCPUs (AMD EPYC), summing to 7.3 min.", "r²SCAN single point with band energies, 2 runs (4 atoms, bands at 1 k-point): 5 s (75 k-points) and 7 s (144 k-points) on 4 vCPUs (AMD EPYC).", "HSE06 single point (4 atoms, 144 k-points): 10 s on 16 vCPUs (AMD EPYC).", "HSE06 single point, 4 runs (cell with vacuum): from 26 s (16 atoms, 6 k-points) to 3.8 min (48 atoms, 4 k-points) on 16 vCPUs (AMD EPYC), summing to 6.8 min.", "Together these used 15 vCPU-hours.", "These runs were for 6 cuts of its faces together."]}}